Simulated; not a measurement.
{"step": "BHOC(CF3)(CHC(CF3)(O))* → hfac* + BH*", "abbreviations": {"hfac": "hexafluoroacetylacetonate, C5HO2F6"}, "face": "Cu(111)", "about": "Part of a network of reactions for the thermal atomic layer deposition of Cu on itself. The slab was cut from the crystal at rev-vdW-DF2's lattice (a = 3.608 Å), and is 6.2 Å thick, with its lowest 50% of atoms held. In rev-vdW-DF2's tests of this slab with Cl, CO and an adatom, a finer k-mesh than the energies' moved an energy of adsorption by up to 0.02 eV (1.4%), a wider cell (where the site was the same) by 0.03 eV (2.2%), and more held layers by 0.04 eV (3.0%), where the percentages are of those energies' mean size.", "method": "Plane-wave PAW DFT in our DFT code. rev-vdW-DF2 made the structures and vibrations, from starts that learned potentials proposed, and r²SCAN+rVV10, optB88-vdW and RPBE are single points on those structures. optB88-vdW is close kin to rev-vdW-DF2, so their agreement shows little, and RPBE has no dispersion, so it binds large fragments too weakly. A star marks what is adsorbed. Each fragment is alone in its cell on a clean face, where a film that grows is crowded and rough. Energies are electronic, with no zero-point energy unless they say so. The slab is Cu100, with its lowest 50 atoms held, in a cell of 1.41 nm² by 25 Å, with a dipole correction. Its k-mesh is 2×2 shifted for structures and 3×3 shifted for energies, which are extrapolated from a Gaussian smearing of 0.2 eV. Each energy had a search for lower electronic states. rev-vdW-DF2's also tested for a magnet, and the other methods have spin only where it found one. Wavenumbers are with the slab held still, so by the reduced mass the stretch of a bond to one of its atoms is too low, by up to about half where that atom is much the lighter. Reactants and products are each at their lowest found, and apart, from runs that aren't among those timed here. Atoms count as bonded within 1.22 times the sum of their covalent radii plus 0.1 Å, and hollows of different stacking aren't told apart.", "search": "The learned potential PET-MAD began 18 scans and 40 guesses with the bonds half made, and refined the lowest, which it also tried at 24 other places. Another learned potential climbed from 32 copies of the lowest tops. DFT tried 4 of the lowest paths, and a lower one may exist. Moves between sites and conformers are taken to be faster than the step. One calculator jumped between all these structures, which is the likely cause of any warning on its trajectory's energy.", "known_errors": ["Against 15 barriers of small molecules on Ru, Rh, Ir and NiAl, derived from measurements (three are those of functionals that match molecular beams, one of them RPBE), the mean absolute error was 0.41 eV (46% of the mean size) in rev-vdW-DF2, 0.50 (55%) in r²SCAN+rVV10, 0.35 (39%) in optB88-vdW and 0.16 (18%) in RPBE. On average rev-vdW-DF2 put the 7 from the gas 0.56 eV (77%) too low, the 5 splittings on the surface 0.29 eV (31%) too low and the 3 recombinations 0.28 eV (22%) too high. In rev-vdW-DF2, 29 differences between them of over 0.2 eV (0.87 on average) were 58% off, and 86% had the right sign. So rev-vdW-DF2 missed our pass mark (0.2 eV and 25%, with differences under 50% off and 85% right in sign). RPBE met it. Trends between faces are barely tested. No measured case had a halogen, a precursor or a large ligand, or was on Mo or a silicide.", "A random 162 steps were searched again on PET-MAD alone, about three times as hard and from another seed. In rev-vdW-DF2 its top was over 0.1 eV lower (about 14% of a typical barrier) in 24, and that much higher in 11. Only 10 of the lower ones were converged saddles that lead to the products, and those were at most 0.5 eV lower.", "As a test of the program alone, VASP made r²SCAN+rVV10 single points on the same structures for 1099 steps of smaller fragments without spin. Its barriers differed from our DFT code's by a mean 0.004 eV (0.6% of their mean size), and by at most 0.03."], "outcome": "The top is a saddle that was converged on DFT's forces, with a negative curvature along its mode. DFT relaxations from its two sides gave the structures before and after it. Those could stop at 0.05 eV/Å, so either may be a shelf and no true minimum.", "top_above_the_reactants_eV": {"rev-vdW-DF2": 1.14, "r²SCAN+rVV10": 1.4, "optB88-vdW": 1.06, "RPBE": 0.38, "range": "1.02 eV, 103% of their mean size (0.34 eV without RPBE)"}, "reaction_energy_eV": {"rev-vdW-DF2": 0.84, "r²SCAN+rVV10": 0.94, "optB88-vdW": 0.78, "RPBE": 0.12, "range": "0.82 eV, 122% of their mean size (0.16 eV without RPBE)", "signs": "agree"}, "rates": {"about": "By transition-state theory, at kT/h over the highest in free energy of the top and the two sides, with no tunnelling, diffusion or count of equivalent paths. Where two fragments meet, a constant is per site, and is to be multiplied by both coverages. The adsorbate's atoms vibrate harmonically on a rigid slab, with imaginary modes and those under 50 cm⁻¹ raised to that, which understates the entropy of what is loosely bound.", "°C": [200, 300, 400], "forward": {"rev-vdW-DF2_zero_point_change_to_the_top_eV": 0.0, "rev-vdW-DF2_prefactor_over_the_top_at_300_°C_per_s": "6.3e+13", "log10_rate_constant_per_s": {"rev-vdW-DF2": [1.6, 3.8, 5.3], "r²SCAN+rVV10": [-1.2, 1.5, 3.3], "optB88-vdW": [2.4, 4.4, 5.9], "RPBE": [9.7, 10.5, 11.0], "range": [10.9, 9.0, 7.7], "range_without_RPBE": [3.6, 2.9, 2.6]}}, "backward": {"rev-vdW-DF2_zero_point_change_to_the_top_eV": 0.01, "rev-vdW-DF2_prefactor_over_the_top_at_300_°C_per_s": "3.8e+12", "log10_rate_constant_per_s": {"rev-vdW-DF2": [9.3, 9.9, 10.3], "r²SCAN+rVV10": [7.6, 8.5, 9.1], "optB88-vdW": [9.5, 10.1, 10.4], "RPBE": [9.8, 10.3, 10.6], "range": [2.2, 1.8, 1.5], "range_without_RPBE": [1.9, 1.6, 1.3]}}}, "in_rev-vdW-DF2": {"apart": {"BHOC(CF3)(CHC(CF3)(O))*": "B to 3 Cu; C to 1 Cu (×2); O to 2 Cu", "BH*": "B to 3 Cu", "hfac*": "O to 2 Cu (×2)"}, "along_the_path": {"before": {"eV_against_the_top_on_the_structures_mesh": -0.85, "parting_B1–O3_Å": 1.41, "bonded": "B to 3 Cu; H to 1 Cu; O to 1 Cu"}, "top": {"eV_against_the_top_on_the_structures_mesh": 0.0, "parting_B1–O3_Å": 2.21, "bonded": "B to 3 Cu; O to 1 Cu (×2)"}, "after": {"eV_against_the_top_on_the_structures_mesh": -0.29, "parting_B1–O3_Å": 4.31, "bonded": "B to 3 Cu; O to 1 Cu (×2)"}}, "at_the_top": {"bonds_to_the_slab_Å": {"B1–Cu(s)": [2.02, 2.03, 2.19], "O3–Cu(s)": [2.14], "O8–Cu(s)": [2.02]}, "own_bonds_Å": {"B1–H2": 1.2, "O3–C4": 1.28, "C4–C5": 1.4, "C5–C7": 1.41, "C7–O8": 1.26, "C7–C9": 1.55, "C9–F10": 1.34, "C9–F11": 1.37, "C9–F12": 1.35, "C4–C13": 1.54, "C13–F14": 1.35, "C13–F15": 1.35, "C13–F16": 1.35}, "bader_charge_e": -0.69, "bader_charges_e": {"B1": 0.68, "O3": -1.1, "C4": 0.8, "C5": -0.03, "C7": 0.86, "O8": -1.13, "C9": 1.74, "F10": -0.63, "F11": -0.64, "F12": -0.63, "C13": 1.75, "F14": -0.62, "F15": -0.63, "F16": -0.64}, "work_function_eV": {"clean": 5.04, "with_it": 5.18}, "d_band_centre_of_the_bonded_atoms_when_clean_eV": -2.45, "largest_move_of_a_slab_atom_Å": 0.1, "wavenumbers_cm-1": "216i 20 24 28 35 42 47 63 93 110 143 188 220 232 262 281 289 303 323 420 429 470 488 503 511 546 556 633 696 709 737 746 778 814 914 1035 1066 1078 1120 1131 1147 1202 1257 1406 1516 1555 2602 3147", "structure_Å": "B1 0.00 0.00 1.46; H2 0.06 0.39 2.59; O3 -0.10 -2.10 2.15; C4 -0.60 -2.64 3.20; C5 -0.39 -3.95 3.65; H6 -0.93 -4.27 4.54; C7 0.52 -4.84 3.07; O8 1.29 -4.64 2.09; C9 0.62 -6.26 3.70; F10 1.88 -6.72 3.66; F11 -0.15 -7.13 2.97; F12 0.19 -6.31 4.97; C13 -1.52 -1.73 4.05; F14 -0.77 -0.84 4.74; F15 -2.25 -2.43 4.94; F16 -2.37 -1.04 3.26; Cu(s) -1.33 -0.46 0.00; Cu(s) 1.29 -0.46 -0.01; Cu(s) -0.03 1.69 0.07; Cu(s) -0.03 -2.70 0.10; Cu(s) 1.25 -4.93 0.09"}}, "notes": ["Whatever has over nine atoms other than H is in a wider cell than the rest. Each energy is taken against its own cell's clean slab."], "run_times": ["a search for a fragment's poses with the learned potential PET-MAD (116 atoms): 927 s on 16 vCPUs (Intel Xeon).", "a search for a step's saddles with the learned potential PET-MAD (116 atoms): 1,507 s on 16 vCPUs (Intel Xeon).", "rev-vdW-DF2 search for a saddle and its ends in our DFT code, with the learned potential PET-MAD choosing the steps, 2 runs (116 atoms): 1,134 to 3,099 s each on 16 vCPUs (AMD EPYC).", "rev-vdW-DF2 relaxation of a slab in our DFT code (100 atoms): 52 s on 16 vCPUs (AMD EPYC).", "rev-vdW-DF2 single point on a slab in our DFT code, with a search for lower electronic states, 3 runs (100 to 116 atoms): 39 to 1,834 s each on 16 vCPUs (AMD EPYC, Intel Xeon).", "r²SCAN+rVV10 single point on a slab in our DFT code, with a search for lower electronic states, 2 runs (100 to 116 atoms): 264 to 355 s each on 16 vCPUs (AMD EPYC).", "optB88-vdW single point on a slab in our DFT code, with a search for lower electronic states, 2 runs (100 to 116 atoms): 167 to 194 s each on 16 vCPUs (AMD EPYC, Intel Xeon).", "RPBE single point on a slab in our DFT code, with a search for lower electronic states, 2 runs (100 to 116 atoms): 118 to 273 s each on 16 vCPUs (Intel Xeon).", "searches for saddles and their ends with a learned potential, and not DFT (116 atoms): 27 s on one shared H100.", "rev-vdW-DF2 force constants of an adsorbate by finite differences in our DFT code, 3 runs (116 atoms): 1,246 to 1,370 s each on 16 vCPUs (AMD EPYC, Intel Xeon)."]}